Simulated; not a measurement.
{"formula": "Ti2MoNi9", "space_group": "P4/mmm", "property": "relaxed structure and formation energy", "method": {"name": "r²SCAN", "program": "dft", "known_error": "On magnetic metals in our tests, it missed measured formation enthalpies by 0.08 eV per atom and volumes by 2% on average. Its competing phases and elements may have used any of our builds. Put on one zero, their energies agreed within 0.13 meV per atom in nine of ten, but about one magnetic run in fifty ended in another state."}, "notes": ["A learned potential took the relaxation's first steps, and DFT finished it. No distortion of lower symmetry was looked for, except any that an order of spins or orbitals brings, so the crystal may be unstable against one.", "The hull is built from a list of measured and predicted phases of these elements, in the same method. Most of those were relaxed by a learned potential and then loosely by DFT, which in a few left the potential's cell as it was.", "In our tests the cohesive energies of 22 transition metals missed by 0.4 eV per atom on average, and a compound carries its elements' errors in proportion.", "The states at the Fermi level are averaged over about 0.1 eV.", "A label such as Ni1 counts that element's sites, in the structure's order.", "The formation energy is relative to ω-Ti (lower in r²SCAN than its usual form), bcc Mo and ferromagnetic fcc Ni.", "Our list of phases has no other structure of this formula, so none was compared.", "r²SCAN can give a metal moments that are too large, or that the real one lacks, and can choose the wrong order."], "caution": "Some of these results are doubtful; see the notes after them.", "structure": {"cell": {"a": 3.583, "c": 10.775}, "sites": [["Ti", "2g", 0, 0, 0.335], ["Mo", "1a", 0, 0, 0], ["Ni", "1c", 0.5, 0.5, 0], ["Ni", "2e", 0, 0.5, 0.5], ["Ni", "2h", 0.5, 0.5, 0.3344], ["Ni", "4i", 0, 0.5, 0.1687]], "relaxed_in": "r²SCAN", "before_relaxation": {"source": "a calculated one from the Alexandria database", "space_group": "P4/mmm", "cell": {"a": 3.619, "c": 10.889}, "sites": [["Ti", "2g", 0, 0, 0.3351], ["Mo", "1a", 0, 0, 0], ["Ni", "1c", 0.5, 0.5, 0], ["Ni", "2e", 0, 0.5, 0.5], ["Ni", "2h", 0.5, 0.5, 0.334], ["Ni", "4i", 0, 0.5, 0.1685]]}}, "values": {"formation_energy_eV_per_atom": -0.237, "energy_above_hull_meV_per_atom": 91, "cohesive_energy_eV_per_atom": 4.98, "band_gap_eV": 0.0, "states_at_fermi_level_per_eV_per_atom": 0.64, "unenhanced_sommerfeld_coefficient_mJ_per_K2_per_mol_of_atoms": 1.5, "density_g_per_cm3": 8.64, "volume_Å3_per_atom": 11.53, "magnetic_order": "ferromagnetic", "kind_of_order_is_decided_in_this_method": false, "net_moment_μB_per_formula_unit": 2.1, "dimensions_of_bonding": 3, "is_polar": false, "nearest_neighbours_Å": {"Ti–Ni": 2.52, "Mo–Ni": 2.53, "Ni–Ni": 2.53}, "neighbours": {"Ti": "12 Ni (4 at 2.52 and 8 at 2.53 Å) [cuboctahedron]", "Mo": "12 Ni (4 at 2.53 and 8 at 2.55 Å) [cuboctahedron]", "Ni1": "4 Mo at 2.53 Å and 8 Ni at 2.55 Å [cuboctahedron]", "Ni2": "4 Ti at 2.52 Å and 8 Ni at 2.53 Å [cuboctahedron]", "Ni3": "8 Ni at 2.53 Å and 4 Ti at 2.53 Å [cuboctahedron]", "Ni4": "8 Ni (6 at 2.53 and 2 at 2.55 Å), 2 Ti at 2.53 Å and 2 Mo at 2.55 Å [cuboctahedron]"}, "shortest_distances_of_other_pairs_Å": {"Ti–Ti": 3.56, "Mo–Mo": 3.58, "Ti–Mo": 3.61}, "lowest_mixture_of_other_formulas": [{"formula": "TiNi3", "space_group": "P6_3/mmc", "share_of_atoms": 0.667, "formation_energy_eV_per_atom": -0.465, "structure_is_from": "the Materials Project"}, {"formula": "MoNi3", "space_group": "Pmmn", "share_of_atoms": 0.333, "formation_energy_eV_per_atom": -0.054, "structure_is_from": "the Materials Project"}], "energy_above_that_mixture_meV_per_atom": 91}, "notes_on_the_results": {"notes": ["The magnetic order is undecided, since the lowest states are too close to rank with confidence."]}, "run_times": {"relaxation_and_ground_state": ["The learned potential PET-OMat, first guess at the structure, which DFT may not use (12 atoms): 14 s on 4 vCPUs (AMD EPYC).", "r²SCAN single point, 3 runs (12 atoms): from 9 s (256 k-points, light settings) to 32 s (100 k-points, spin-polarised) on 4 vCPUs (Intel Xeon), summing to 72 s.", "r²SCAN single point, 10 runs (spin-polarised): from 13 s (12 atoms, 600 k-points) to 2.5 min (48 atoms, 64 k-points, light settings) on 16 vCPUs (Intel Xeon), summing to 8.4 min.", "r²SCAN relaxation (12 atoms, 288 k-points, spin-polarised, 6 steps): 18 s on 16 vCPUs (Intel Xeon).", "r²SCAN single point with band energies (12 atoms, 784 k-points, bands at 170 k-points, spin-polarised): 34 s on 16 vCPUs (Intel Xeon).", "Together these used 2.6 vCPU-hours."]}}